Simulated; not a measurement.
{"material": "amorphous Si₀.₆Ca₀.₄O₁.₆ on monolayer MoS₂", "family": "amorphous insulators on monolayer channels", "design": {"channel": "MoS2", "host": "Si", "guest": "Ca", "share": 0.4, "nitrogen": 0}, "what": "one periodic stack of amorphous Si₀.₆Ca₀.₄O₁.₆ and monolayer MoS₂, with two interfaces", "formula": "Ca20Mo12H8O84S24Si30", "method": "A stack is periodic, with one perfect trigonal prismatic sheet of 12 formula units between the two faces of a film of the insulator. The film was melted and quenched alone by the learned potential PET-MAD, with every mass set to 25 u, and four hydrogens on each face, which extra anions balance (two H₂O in an oxide). Restraints kept it within 21 Å, the anions apart, and each hydrogen on an anion near its face. That potential, with D3's dispersion, laid the sheet on the film and set the stack's height. Then r²SCAN+rVV10 relaxed its atoms for up to about eight steps at Γ, and r²SCAN at one other k-point lined up the sheet and the film's middle by the potentials at their atoms. The insulator's edges are medians over 6 cells of the glass alone, which PET-MAD quenched and r²SCAN relaxed. They are from PBE0 with 1/ε∞ of exact exchange, in one snapshot of PET-MAD's zero-point and 300 K vibrations. The sheet is cut from the 2H crystal, as r²SCAN+rVV10 relaxes that. Its edges are the free sheet's in HSE06, each moved as spin–orbit coupling moves r²SCAN's. The code is our DFT code, but for the crystal, the spin–orbit shifts and the glass's ε∞, which are VASP's.", "check_against_measurements": {"summary": "This method failed its check, against 20 barriers for holes by photoemission on MoS₂ and WS₂ of one or more layers. A change of insulator was 1.31 eV off (root mean square), where 0.5 was allowed and predicting no change gives 1.28. The values were 1.0 eV off, and the worst, one each of TiO₂ and ZnO, 2.5 eV. Three changes of channel on silica were 0.95 eV off, against 0.57. Six conduction edges by internal photoemission were from 0.4 eV too low to 1.4 eV too high. These figures are from before hydrogen was tethered to the anions in the melt. The channel's gap, which the barrier for electrons subtracts, is unchecked, as are the density, the permittivity and the bonds.", "properties": {}}, "caveats": ["The barriers rest on the dipoles of the film's faces, which the potential and the assumed amount of hydrogen set, and the standard errors leave that out. The potential feels no long-range field, and nothing keeps a film unpolarised. So a stack's barriers are for the film's middle, between faces whose own can differ by 2 eV. An insulator that is grown on a sheet may meet it quite differently, and its screening of the sheet's gap isn't included.", "A stack has a gap if r²SCAN gives it over 0.3 eV at its one k-point. The others are averaged in, and the mean is unsound if they are the majority.", "By our own rule, a cell is partly crystallised if its cations' strongest Bragg peak is over half a perfect crystal's. Glassy ones have 0.15 to 0.4 of it, and some lie between.", "The hybrid's gaps of these glasses can miss those of real films by about 2 eV either way. Silica's is 9.9 eV against a measured 8.9 (Afanas'ev and Stesmans, 2000).", "The quick quench leaves defects in some films, such as molecules of water, or silicon with under four anions."], "against_photoemission": "This very pair wasn't compared. In the check's SiO₂ on monolayer MoS₂, the insulator's conduction edge over the channel's valence edge is 1.41 eV above one group's measured value. In the check's SiO₂ on multilayer MoS₂, the insulator's conduction edge over the channel's valence edge is 0.97 eV above one group's measured value. This design may miss by another amount.", "this_stack": {"electron_barrier_ev": 3.333, "hole_barrier_ev": 2.464, "r2scan_gap_at_one_k_point_ev": 2.115}, "mean_of_all_stacks": {"electron_barrier_ev": 3.211, "hole_barrier_ev": 2.586, "percent_with_a_gap": 100.0}, "partly_crystallised": false, "strongest_bragg_peak_of_the_cations": 0.223, "closest_pair_across_without_hydrogen": {"atoms": "S–O", "angstrom": 3.11}, "hydrogens_on_no_anion": 0, "oxygens_with_two_or_more_hydrogens": 0, "silicons_with_under_four_anions": 0, "quench_ps": 14.4, "structure_from_learned_potential": {"lattice_angstrom": [[11.0, 0.0, 0.0], [-5.5, 9.526, 0.0], [0.0, 0.0, 28.127]], "sites_fractional": [["Mo", 0.1669, 0.6722, 0.0657], ["S", 0.8332, 0.3391, 0.0105], ["S", 0.8338, 0.3388, 0.1209], ["Mo", 0.3334, 0.0056, 0.0658], ["S", 0.999, 0.6718, 0.0113], ["S", 0.0003, 0.6731, 0.121], ["Mo", 0.1657, 0.1715, 0.0658], ["S", 0.8342, 0.8395, 0.0098], ["S", 0.836, 0.8414, 0.1188], ["Mo", 0.3325, 0.5062, 0.0655], ["S", 0.0011, 0.1736, 0.0098], ["S", 0.9988, 0.1723, 0.1206], ["Mo", 0.5001, 0.84, 0.0654], ["S", 0.1665, 0.5059, 0.0102], ["S", 0.1651, 0.5048, 0.1207], ["Mo", 0.5007, 0.3389, 0.0659], ["S", 0.1681, 0.0063, 0.0103], ["S", 0.1667, 0.0057, 0.121], ["Mo", 0.6665, 0.6723, 0.065], ["S", 0.3336, 0.3389, 0.0108], ["S", 0.3332, 0.3398, 0.1211], ["Mo", 0.8333, 0.0074, 0.0647], ["S", 0.4993, 0.6728, 0.0101], ["S", 0.5001, 0.6734, 0.1202], ["Mo", 0.6667, 0.1723, 0.0657], ["S", 0.3331, 0.8394, 0.0104], ["S", 0.3338, 0.8393, 0.1209], ["Mo", 0.8328, 0.505, 0.066], ["S", 0.5, 0.1722, 0.0107], ["S", 0.5004, 0.1723, 0.1211], ["Mo", 0.002, 0.8399, 0.0652], ["S", 0.6666, 0.5048, 0.0103], ["S", 0.667, 0.5071, 0.121], ["Mo", 0.9997, 0.3388, 0.0654], ["S", 0.6658, 0.0066, 0.0099], ["S", 0.6672, 0.0059, 0.1207], ["O", 0.5113, 0.2518, 0.7817], ["O", 0.5287, 0.0929, 0.4112], ["O", 0.5545, 0.6587, 0.7114], ["Si", 0.6419, 0.463, 0.601], ["Si", 0.3743, 0.7767, 0.7984], ["Si", 0.9873, 0.7609, 0.7829], ["O", 0.6949, 0.1217, 0.629], ["O", 0.9669, 0.9442, 0.6906], ["O", 0.5433, 0.0254, 0.3226], ["O", 0.2118, 0.4783, 0.3023], ["O", 0.2141, 0.3141, 0.3738], ["O", 0.8863, 0.5515, 0.5282], ["Ca", 0.753, 0.8621, 0.7336], ["Si", 0.999, 0.7201, 0.3971], ["Si", 0.6124, 0.6389, 0.5368], ["O", 0.3015, 0.4513, 0.7417], ["O", 0.8065, 0.5779, 0.6165], ["Ca", 0.7089, 0.4332, 0.7412], ["Ca", 0.1058, 0.5496, 0.7315], ["O", 0.6608, 0.4688, 0.4373], ["Si", 0.8918, 0.4, 0.3903], ["Si", 0.8747, 0.4002, 0.8204], ["Si", 0.1203, 0.3475, 0.339], ["O", 0.3471, 0.3042, 0.462], ["O", 0.5966, 0.252, 0.6878], ["Si", 0.5893, 0.7912, 0.4001], ["Si", 0.897, 0.2219, 0.7805], ["Ca", 0.6911, 0.3547, 0.4992], ["O", 0.1015, 0.6562, 0.9145], ["O", 0.0495, 0.8264, 0.3537], ["O", 0.2506, 0.6275, 0.6597], ["O", 0.7373, 0.927, 0.6585], ["Si", 0.223, 0.6137, 0.2712], ["Si", 0.5837, 0.1559, 0.3591], ["Ca", 0.3077, 0.8544, 0.6503], ["Ca", 0.4464, 0.0576, 0.7413], ["O", 0.0516, 0.7511, 0.834], ["O", 0.475, 0.4419, 0.3076], ["O", 0.6016, 0.4843, 0.5455], ["O", 0.6105, 0.8591, 0.2788], ["O", 0.5231, 0.8046, 0.4506], ["O", 0.5236, 0.2529, 0.3379], ["Si", 0.5982, 0.1975, 0.6354], ["Si", 0.7533, 0.8694, 0.2579], ["O", 0.0579, 0.578, 0.5954], ["O", 0.8426, 0.2378, 0.8337], ["O", 0.7693, 0.4544, 0.8266], ["O", 0.2436, 0.0044, 0.6892], ["Ca", 0.1549, 0.3235, 0.4503], ["O", 0.8824, 0.376, 0.447], ["Si", 0.1552, 0.2799, 0.5754], ["O", 0.0397, 0.509, 0.833], ["O", 0.8581, 0.0302, 0.2401], ["O", 0.3506, 0.8063, 0.5095], ["O", 0.6651, 0.7132, 0.5866], ["O", 0.2958, 0.2832, 0.8101], ["O", 0.9077, 0.2858, 0.2395], ["Si", 0.7103, 0.6297, 0.4387], ["O", 0.5, 0.9436, 0.8042], ["Ca", 0.526, 0.0082, 0.5493], ["O", 0.476, 0.7726, 0.3604], ["Si", 0.9414, 0.6251, 0.5791], ["Ca", 0.9232, 0.6609, 0.2907], ["Ca", 0.4469, 0.3882, 0.3884], ["O", 0.8962, 0.9868, 0.5463], ["Si", 0.3255, 0.1927, 0.503], ["O", 0.7517, 0.1173, 0.5153], ["O", 0.8379, 0.8268, 0.2942], ["O", 0.1771, 0.1769, 0.7254], ["O", 0.5981, 0.6465, 0.4044], ["O", 0.0898, 0.925, 0.7677], ["O", 0.0104, 0.2001, 0.3111], ["Ca", 0.0732, 0.5726, 0.4898], ["O", 0.5377, 0.4975, 0.7833], ["Si", 0.3951, 0.6974, 0.4873], ["Ca", 0.9795, 0.872, 0.5012], ["Si", 0.463, 0.5758, 0.7561], ["Si", 0.6093, 0.9538, 0.6488], ["O", 0.511, 0.3674, 0.868], ["O", 0.2857, 0.7313, 0.8482], ["Ca", 0.4664, 0.63, 0.6346], ["Ca", 0.3269, 0.2036, 0.6387], ["Si", 0.5682, 0.3731, 0.2932], ["O", 0.833, 0.7549, 0.793], ["O", 0.8713, 0.7406, 0.4217], ["O", 0.0379, 0.2631, 0.5359], ["O", 0.1035, 0.1796, 0.621], ["O", 0.5162, 0.9441, 0.6939], ["Si", 0.8977, 0.1109, 0.5162], ["Ca", 0.7462, 0.1051, 0.4336], ["Si", 0.4658, 0.3427, 0.8127], ["O", 0.3066, 0.5923, 0.2246], ["Si", 0.2096, 0.2944, 0.7659], ["O", 0.4514, 0.6827, 0.7936], ["O", 0.0171, 0.39, 0.6643], ["O", 0.0664, 0.2862, 0.7825], ["O", 0.7173, 0.7027, 0.4908], ["O", 0.3376, 0.7726, 0.2895], ["O", 0.0163, 0.7932, 0.5749], ["O", 0.7309, 0.4624, 0.2867], ["Ca", 0.9266, 0.1567, 0.6695], ["O", 0.8831, 0.3605, 0.7613], ["O", 0.6882, 0.7572, 0.2138], ["O", 0.458, 0.1652, 0.5104], ["O", 0.2798, 0.7682, 0.7547], ["O", 0.0745, 0.5966, 0.2627], ["O", 0.1057, 0.7487, 0.4402], ["Si", 0.1147, 0.0038, 0.7168], ["Ca", 0.3242, 0.9495, 0.4529], ["O", 0.1276, 0.2392, 0.2268], ["O", 0.5155, 0.4373, 0.6353], ["Si", 0.1283, 0.5041, 0.6284], ["O", 0.2617, 0.5618, 0.4649], ["Si", 0.9807, 0.1915, 0.251], ["Ca", 0.8797, 0.8687, 0.6141], ["O", 0.6575, 0.3217, 0.5945], ["O", 0.4667, 0.6348, 0.5243], ["O", 0.4854, 0.2876, 0.243], ["Ca", 0.3402, 0.3996, 0.2414], ["O", 0.7386, 0.9263, 0.3907], ["O", 0.9587, 0.6416, 0.7449], ["O", 0.0287, 0.3908, 0.3736], ["O", 0.757, 0.2614, 0.3659], ["O", 0.827, 0.0891, 0.7479], ["O", 0.2132, 0.4442, 0.5943], ["O", 0.9448, 0.1114, 0.4609], ["O", 0.1969, 0.038, 0.4883], ["O", 0.4994, 0.8542, 0.6085], ["Si", 0.1195, 0.6647, 0.8575], ["Si", 0.4939, 0.8611, 0.3121], ["O", 0.9229, 0.5575, 0.3753], ["Ca", 0.9415, 0.9628, 0.3554], ["O", 0.2792, 0.2535, 0.5527], ["O", 0.442, 0.0834, 0.6162], ["H", 0.364, 0.6753, 0.2061], ["H", 0.7509, 0.7685, 0.1882], ["H", 0.9579, 0.3865, 0.2451], ["H", 0.5367, 0.2615, 0.2217], ["H", 0.0157, 0.6451, 0.9274], ["H", 0.7688, 0.6724, 0.811], ["H", 0.6101, 0.3954, 0.8692], ["H", 0.5436, 0.9791, 0.8345]]}, "structure_after_r2scan": {"lattice_angstrom": [[11.0, 0.0, 0.0], [-5.5, 9.526, 0.0], [0.0, 0.0, 28.127]], "sites_fractional": [["Mo", 0.156, 0.6966, 0.0687], ["S", 0.8223, 0.3634, 0.013], ["S", 0.8225, 0.3638, 0.1244], ["Mo", 0.3224, 0.0302, 0.0691], ["S", 0.9891, 0.6965, 0.0133], ["S", 0.989, 0.697, 0.1241], ["Mo", 0.1553, 0.1967, 0.0693], ["S", 0.8227, 0.8638, 0.0128], ["S", 0.8239, 0.8653, 0.1226], ["Mo", 0.3219, 0.5304, 0.0691], ["S", 0.9901, 0.1976, 0.013], ["S", 0.988, 0.1967, 0.1243], ["Mo", 0.4895, 0.864, 0.0688], ["S", 0.1561, 0.53, 0.0132], ["S", 0.154, 0.5294, 0.1242], ["Mo", 0.4894, 0.3639, 0.0691], ["S", 0.1571, 0.0315, 0.0133], ["S", 0.1553, 0.0298, 0.1246], ["Mo", 0.6558, 0.6964, 0.0684], ["S", 0.3222, 0.3636, 0.0138], ["S", 0.3224, 0.3639, 0.1249], ["Mo", 0.8226, 0.0315, 0.0682], ["S", 0.4884, 0.6966, 0.0133], ["S", 0.4901, 0.6976, 0.1242], ["Mo", 0.656, 0.1971, 0.0687], ["S", 0.323, 0.8642, 0.0135], ["S", 0.3225, 0.8629, 0.1246], ["Mo", 0.822, 0.5298, 0.0686], ["S", 0.4888, 0.197, 0.0135], ["S", 0.4898, 0.197, 0.1244], ["Mo", 0.9903, 0.8643, 0.0683], ["S", 0.6551, 0.5293, 0.0131], ["S", 0.6563, 0.5306, 0.1244], ["Mo", 0.9888, 0.3633, 0.0686], ["S", 0.6553, 0.0306, 0.013], ["S", 0.6567, 0.0308, 0.1243], ["O", 0.5263, 0.2744, 0.773], ["O", 0.5258, 0.0792, 0.4078], ["O", 0.5428, 0.6445, 0.7062], ["Si", 0.6432, 0.4539, 0.5991], ["Si", 0.3724, 0.7827, 0.7891], ["Si", 0.9914, 0.7603, 0.7789], ["O", 0.705, 0.1172, 0.6221], ["O", 0.9756, 0.9444, 0.6921], ["O", 0.548, 0.0176, 0.3188], ["O", 0.2058, 0.4762, 0.3034], ["O", 0.2181, 0.3129, 0.3724], ["O", 0.8881, 0.5716, 0.5258], ["Ca", 0.7395, 0.8608, 0.7325], ["Si", 0.9976, 0.7062, 0.3983], ["Si", 0.6202, 0.6392, 0.5365], ["O", 0.291, 0.4549, 0.7486], ["O", 0.8069, 0.5603, 0.6169], ["Ca", 0.7303, 0.4457, 0.7363], ["Ca", 0.1122, 0.5502, 0.724], ["O", 0.6571, 0.4631, 0.4351], ["Si", 0.8867, 0.3891, 0.3908], ["Si", 0.8749, 0.4003, 0.8232], ["Si", 0.118, 0.3451, 0.3403], ["O", 0.344, 0.2794, 0.4588], ["O", 0.6339, 0.2632, 0.6835], ["Si", 0.576, 0.7789, 0.3999], ["Si", 0.9042, 0.2218, 0.785], ["Ca", 0.6809, 0.3533, 0.4974], ["O", 0.1516, 0.7141, 0.9125], ["O", 0.062, 0.8207, 0.3578], ["O", 0.2454, 0.6195, 0.6492], ["O", 0.7565, 0.932, 0.6564], ["Si", 0.2185, 0.6085, 0.2703], ["Si", 0.5842, 0.1453, 0.3561], ["Ca", 0.3232, 0.852, 0.6572], ["Ca", 0.4745, 0.0825, 0.7358], ["O", 0.0429, 0.7394, 0.8308], ["O", 0.481, 0.438, 0.3074], ["O", 0.6027, 0.4813, 0.5444], ["O", 0.6091, 0.8402, 0.2783], ["O", 0.5025, 0.7831, 0.4499], ["O", 0.5264, 0.2445, 0.3352], ["Si", 0.6143, 0.1968, 0.6318], ["Si", 0.7627, 0.8593, 0.2653], ["O", 0.0351, 0.5294, 0.5862], ["O", 0.8272, 0.2326, 0.8341], ["O", 0.7726, 0.4595, 0.8194], ["O", 0.2586, 0.0215, 0.6908], ["Ca", 0.1591, 0.3109, 0.449], ["O", 0.8666, 0.3612, 0.4477], ["Si", 0.1484, 0.2531, 0.5708], ["O", 0.0198, 0.4968, 0.8519], ["O", 0.8605, 0.0168, 0.2441], ["O", 0.3466, 0.7941, 0.5126], ["O", 0.6819, 0.7128, 0.5859], ["O", 0.308, 0.281, 0.8103], ["O", 0.903, 0.2688, 0.2368], ["Si", 0.7059, 0.6242, 0.4363], ["O", 0.4767, 0.9511, 0.8018], ["Ca", 0.5294, 0.9953, 0.5485], ["O", 0.4664, 0.7644, 0.3594], ["Si", 0.9431, 0.6126, 0.5802], ["Ca", 0.9224, 0.6644, 0.2903], ["Ca", 0.4472, 0.3755, 0.386], ["O", 0.9173, 0.962, 0.537], ["Si", 0.3239, 0.1683, 0.4997], ["O", 0.7524, 0.0752, 0.5122], ["O", 0.839, 0.8271, 0.3076], ["O", 0.1689, 0.1805, 0.7278], ["O", 0.5911, 0.6374, 0.4025], ["O", 0.1014, 0.9259, 0.768], ["O", 0.0036, 0.1998, 0.3133], ["Ca", 0.057, 0.5388, 0.4926], ["O", 0.5377, 0.5115, 0.7853], ["Si", 0.3878, 0.6829, 0.491], ["Ca", 0.9922, 0.8269, 0.5029], ["Si", 0.4604, 0.579, 0.7544], ["Si", 0.6269, 0.9559, 0.6466], ["O", 0.5266, 0.3654, 0.8647], ["O", 0.2692, 0.7079, 0.834], ["Ca", 0.4668, 0.6222, 0.6289], ["Ca", 0.3302, 0.1919, 0.632], ["Si", 0.5741, 0.3696, 0.2918], ["O", 0.8346, 0.7519, 0.7853], ["O", 0.869, 0.7319, 0.4202], ["O", 0.0358, 0.2368, 0.5298], ["O", 0.0948, 0.1512, 0.6163], ["O", 0.5469, 0.954, 0.6947], ["Si", 0.903, 0.0798, 0.5086], ["Ca", 0.7425, 0.0984, 0.4329], ["Si", 0.4794, 0.3529, 0.8097], ["O", 0.2982, 0.5787, 0.2242], ["Si", 0.2091, 0.2929, 0.7713], ["O", 0.4717, 0.7108, 0.7855], ["O", 0.0247, 0.3791, 0.6634], ["O", 0.0671, 0.2677, 0.796], ["O", 0.7127, 0.6969, 0.4881], ["O", 0.339, 0.7681, 0.286], ["O", 0.036, 0.7799, 0.5847], ["O", 0.7371, 0.4584, 0.2866], ["Ca", 0.9484, 0.1508, 0.6746], ["O", 0.9169, 0.3745, 0.7659], ["O", 0.7316, 0.7407, 0.2241], ["O", 0.4617, 0.1516, 0.5094], ["O", 0.2907, 0.7732, 0.7414], ["O", 0.072, 0.5962, 0.2621], ["O", 0.0938, 0.7222, 0.4438], ["Si", 0.1241, 0.0103, 0.7183], ["Ca", 0.3231, 0.9214, 0.4486], ["O", 0.1276, 0.2277, 0.2307], ["O", 0.5149, 0.4243, 0.6329], ["Si", 0.1237, 0.4828, 0.6226], ["O", 0.2546, 0.5419, 0.4714], ["Si", 0.979, 0.1806, 0.2535], ["Ca", 0.9022, 0.8786, 0.6127], ["O", 0.6579, 0.313, 0.5883], ["O", 0.4707, 0.6336, 0.5286], ["O", 0.4902, 0.289, 0.2413], ["Ca", 0.339, 0.3923, 0.2434], ["O", 0.7247, 0.9153, 0.3928], ["O", 0.9708, 0.6456, 0.7398], ["O", 0.0297, 0.3847, 0.3784], ["O", 0.7574, 0.2515, 0.3644], ["O", 0.8347, 0.094, 0.7498], ["O", 0.206, 0.4164, 0.5907], ["O", 0.949, 0.0977, 0.4522], ["O", 0.2004, 0.0113, 0.4854], ["O", 0.5083, 0.8483, 0.6102], ["Si", 0.1191, 0.6659, 0.8577], ["Si", 0.4937, 0.8514, 0.3098], ["O", 0.9175, 0.5456, 0.3755], ["Ca", 0.9417, 0.9564, 0.37], ["O", 0.2757, 0.2291, 0.5492], ["O", 0.4529, 0.0787, 0.6188], ["H", 0.3583, 0.6606, 0.2056], ["H", 0.7613, 0.779, 0.1926], ["H", 0.947, 0.3687, 0.2428], ["H", 0.5384, 0.2606, 0.2193], ["H", 0.0751, 0.6976, 0.9332], ["H", 0.7711, 0.6746, 0.8055], ["H", 0.6273, 0.4007, 0.8646], ["H", 0.5208, 0.9792, 0.8325]]}, "definitions": "The barrier for holes is the channel's valence edge less the insulator's, and that for electrons is the insulator's conduction edge less the channel's. By our own rule, the glass's valence edge passes over one filled level for every 20 anions, which in oxides usually puts it 0.2 to 0.7 eV under the highest, and with nitrogen can put it further. Its conduction edge passes over up to as many empty levels that are spread over fewer than ten atoms.", "run_times": ["r²SCAN and HSE06 on the channel in our DFT code, 2 runs (3 to 12 atoms): 8 to 30 s each on 16 vCPUs (AMD EPYC, Intel Xeon).", "melt, quench and vibrations of the glass with PET-MAD, 6 runs (117 atoms): 1,856 to 2,880 s each on 4 vCPUs (AMD EPYC).", "r²SCAN relaxation of the glass in our DFT code, 6 runs (117 atoms): 149 to 402 s each on 16 vCPUs (AMD EPYC).", "levels of the glass in our DFT code, once with HSE06 and twice with dielectric-dependent PBE0, 6 runs (117 atoms): 276 to 575 s each on 16 vCPUs (AMD EPYC).", "melt and quench of the film with PET-MAD, 16 runs (142 atoms): 2,393 to 6,678 s each on 4 vCPUs (AMD EPYC).", "relaxation of the sheet on the film with PET-MAD and D3, 16 runs (178 atoms): 488 to 1,239 s each on 4 vCPUs (AMD EPYC).", "r²SCAN+rVV10 relaxation of the stack in our DFT code, 16 runs (178 atoms): 70 to 119 s each on 16 vCPUs (AMD EPYC, Intel Xeon)."]}